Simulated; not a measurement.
{"fragment": "Ir(C2H4)2(acac)", "formula": "IrC9H15O2", "covered_by": "CO*, 9 in the cell, or 5.6 a nm²", "abbreviations": {"acac": "acetylacetonate, C5H7O2"}, "face": "Ir(111)", "about": "Part of a network of reactions for the thermal atomic layer deposition of Ir on itself. The slab was cut from the crystal at rev-vdW-DF2's lattice (a = 3.859 Å), and is 11.1 Å thick, with its lowest 67% of atoms held. In rev-vdW-DF2's tests of this slab with Cl, CO and an adatom, a finer k-mesh than the energies' moved an energy of adsorption by up to 0.02 eV (1.0%), a wider cell (where the site was the same) by 0.05 eV (2.3%), and more held layers by 0.06 eV (2.9%), where the percentages are of those energies' mean size.", "method": "Plane-wave PAW DFT in our DFT code. rev-vdW-DF2 made the structures and vibrations, from starts that learned potentials proposed, and r²SCAN+rVV10, optB88-vdW and RPBE are single points on those structures. optB88-vdW is close kin to rev-vdW-DF2, so their agreement shows little. RPBE has no dispersion, so it binds large fragments too weakly, to the slab and to each other. A star marks what is adsorbed. Energies are electronic, with no zero-point energy unless they say so. PET-MAD ran with D3 dispersion. The slab is Ir150, with its lowest 100 atoms held, in a cell of 1.61 nm² by 32.5 Å, with a dipole correction. Its k-mesh is 2×2 shifted for structures and 3×3 shifted for energies, which are extrapolated from a Gaussian smearing of 0.2 eV. Each energy had a search for lower electronic states. rev-vdW-DF2's also tested for a magnet, and the other methods have spin only where it found one. In a bond or a structure the slab's atoms are marked (s) and the layer's (l), and z is from the slab's highest atom under the layer alone. Atoms count as bonded within 1.22 times the sum of their covalent radii plus 0.1 Å, and hollows of different stacking aren't told apart. Wavenumbers are with the slab held still, so by the reduced mass the stretch of a bond to one of its atoms is too low, by up to about half where that atom is much the lighter. The layer is held still too, so the stretch of a heavy atom's bond to one of its light atoms can be several times too low. The layer's copies are spectators, and whatever the equation names is added to them. Every structure has that same count, which stay whole on the slab but are arranged anew, and its energy is taken against the layer alone, as its own search arranged it, which needn't be the lowest way. What is added can squeeze the spectators into the rest of a small cell, which can cost more than on a wide face at this coverage. Only a metal atom that is added, bare or in a complex, may bond to spectators, and not if one of its ligands is their like. Any other bond to one counts as another species, and so as another step. Whether such a layer would form, or last at a process's temperature, isn't tested here.", "the_layer_alone_in_rev-vdW-DF2": {"copies_by_their_bonds": {"C to 1 Ir": 9}}, "known_errors": ["Against 9 binding energies of H, O and small molecules on Ru, Rh and Ir, derived from measurements, the mean absolute error was 0.33 eV (29% of the mean size) in rev-vdW-DF2, 0.49 (43%) in r²SCAN+rVV10, 0.33 (29%) in optB88-vdW and 0.29 (25%) in RPBE. In rev-vdW-DF2, all of them were too strong. RPBE's error is mostly that of NH₃ and two alkanes, which it binds too weakly or not at all. In rev-vdW-DF2, 7 differences between them of over 0.2 eV (0.61 on average) were 25% off, and 100% had the right sign. So rev-vdW-DF2 missed our pass mark (0.2 eV and 25%, with differences under 50% off and 85% right in sign). Trends between faces are barely tested. No measured case had a halogen, a precursor or a large ligand, or was on Mo or a compound.", "In all 26 whole reactions that were checked against tabulated enthalpies (of metal halides, carbonyls and RuO₄), all four methods put the way from the gaseous precursor to the film too far uphill, by a mean 1.6 to 1.9 eV a molecule (47% to 57% of the mean size). Their spread doesn't show this error, and how it's shared among the steps is unknown.", "That check is of clean faces. Among spectators only two values were checked, water's binding among O on Ru and CO's barrier to burning among O on Rh (with 0.44 of a layer, against the measured 0.5), and the mean absolute error was 0.18 eV (20% of the mean size) in rev-vdW-DF2, 0.33 (37%) in r²SCAN+rVV10, 0.18 (21%) in optB88-vdW and 0.27 (30%) in RPBE. These are too few for a pass.", "A lower arrangement may exist. A fragment that is no step's reactant has seldom had such a start.", "Of 161 random states and tops on covered faces, a search twice as long from another seed found one lower by over 0.1 eV for 29 (18%), by 1.12 eV at most, and only a higher one for 25. It found one for 1 of the 2 that had none.", "In 14 random cases with no spin in the narrower cells, VASP's r²SCAN+rVV10 gave the saddles' heights over their two ends within 0.008 eV of this program's on average (1.0% of their mean size), and 0.04 eV at worst."], "search": "The learned potential PET-MAD relaxed 56 starts, and then 48 changes to the lowest. The starts brought the free molecule down onto the layer or into a hole in it, or took its poses from the clean face, so a lower form may lie behind a barrier. Another learned potential relaxed the lowest again. DFT relaxed 6 of the proposed structures. The given state is from one that was taken from the path of a step.", "reaction": "Ir(C2H4)2(acac)(g) → Ir(C2H4)2(acac)*", "its_energy_eV": {"covered": {"rev-vdW-DF2": -1.61, "r²SCAN+rVV10": -2.25, "optB88-vdW": -1.69, "RPBE": 2.3, "range": "4.55 eV, 232% of their mean size (0.64 eV without RPBE)", "signs": "differ, but only by RPBE's"}, "clean": {"rev-vdW-DF2": -2.49, "r²SCAN+rVV10": -3.06, "optB88-vdW": -2.48, "RPBE": 0.33}}, "rise_from_the_clean_face_eV": {"rev-vdW-DF2": 0.87, "r²SCAN+rVV10": 0.8, "optB88-vdW": 0.79, "RPBE": 1.97, "range": "1.18 eV, 107% of their mean size (0.08 eV without RPBE)", "signs": "agree"}, "entrance": "PET-MAD pressed the molecule through the layer onto the slab and lifted it off in several ways, and DFT relaxed only the highest point of the lowest one or two, with the height of its centre held and springs that keep its bonds from stretching far, which can raise it. A point whose layer then moved by over 0.8 Å is passed over, so the easiest way in may be lower. It lay 4.1 Å from the slab, and at -0.54 eV against the free molecule in rev-vdW-DF2. So no clear barrier over the gas was seen, but the potential may hide one further in. The layer moved by up to 0.3 Å in that relaxation, so a point further in may lie higher.", "in_rev-vdW-DF2": {"bonded": "Ir to 3 Ir; C to 1 Ir (×2)", "bonded_on_the_clean_face": "Ir to 3 Ir; C to 1 Ir (×2); O to 1 Ir", "bonds_to_the_slab_Å": {"Ir1–Ir(s)": [2.66, 2.75, 2.78], "C8–Ir(s)": [2.11], "C20–Ir(s)": [2.2]}, "own_bonds_Å": {"Ir1–C2": 2.17, "Ir1–C5": 2.15, "C2–C5": 1.42, "Ir1–C11": 2.1, "C8–C11": 1.5, "C14–C18": 1.49, "Ir1–O19": 2.18, "C18–O19": 1.25, "C18–C20": 1.48, "C20–C22": 1.47, "C22–C23": 1.49, "Ir1–O27": 2.2, "C22–O27": 1.25}, "bader_charge_e": 0.22, "bader_charges_e": {"Ir1": 0.63, "C2": -0.09, "C5": -0.08, "C8": -0.1, "C11": -0.09, "C14": 0.01, "C18": 0.84, "O19": -1.07, "C20": -0.11, "C22": 0.82, "C23": 0.01, "O27": -1.08}, "work_function_eV": {"the_layer_alone": 6.1, "with_it": 5.12}, "wavenumbers_cm-1": "57 60 73 112 122 123 127 135 149 165 174 186 197 205 221 231 248 272 305 344 377 394 445 467 482 498 523 564 617 660 671 746 768 802 850 891 897 953 958 967 977 983 1000 1011 1049 1055 1055 1154 1158 1176 1184 1206 1227 1312 1332 1339 1371 1381 1399 1401 1408 1413 1424 1460 1514 1551 2879 2890 2923 2929 2934 2953 2982 3004 3004 3029 3041 3080 3089 3094 3126", "to_the_nearest_spectators_Å": ["H15–O(l) 2.39", "H24–O(l) 2.42", "H26–O(l) 2.46"], "structure_Å": "Ir1 0.00 0.00 2.04; C2 1.01 -0.42 3.92; H3 1.06 0.45 4.57; H4 0.61 -1.33 4.37; C5 1.93 -0.53 2.83; H6 2.26 -1.52 2.50; H7 2.67 0.26 2.67; C8 -0.31 3.10 1.93; H9 -1.39 3.05 2.17; H10 0.05 4.08 2.30; C11 0.43 1.98 2.59; H12 1.52 2.16 2.56; H13 0.11 1.96 3.65; C14 -4.20 0.07 3.52; H15 -4.13 1.07 3.95; H16 -4.39 -0.67 4.32; H17 -5.05 0.00 2.82; C18 -2.93 -0.32 2.82; O19 -1.91 0.39 3.01; C20 -2.93 -1.62 2.12; H21 -3.89 -2.13 2.32; C22 -1.81 -2.43 2.62; C23 -2.12 -3.65 3.42; H24 -1.26 -4.33 3.50; H25 -2.38 -3.31 4.44; H26 -3.01 -4.17 3.04; O27 -0.62 -2.05 2.54; Ir(s) 1.30 0.73 -0.17; Ir(s) -1.41 0.73 -0.20; Ir(s) -0.05 -1.59 -0.24; Ir(s) -0.07 3.11 -0.16; Ir(s) -2.80 -1.61 -0.08; O(l) -5.55 2.72 2.95; O(l) -0.29 -6.47 2.94; O(l) -3.58 -6.56 2.88"}, "notes": ["Ir(C2H4)2(acac)* is bound differently on the clean face (Ir to 3 Ir; C to 1 Ir (×2); O to 1 Ir), so the two faces' values are of unlike states."], "doubts": ["Some of these results are doubtful; see the notes after them."], "notes_on_the_results": {"doubts": ["On PET-MAD 23 of 112 starts of Ir(C2H4)2(acac)* on the clean face broke up, so it may split as it lands. Its state is only the lowest that stayed whole."]}, "run_times": ["a search for a fragment's layers with the learned potential PET-MAD (212 atoms): 5,103 s on 16 vCPUs (AMD EPYC).", "anneals by molecular dynamics, and relaxations with a learned potential, and not DFT (168 atoms): 141 s on one shared H100.", "relaxations with a learned potential, and not DFT, 2 runs (168 to 195 atoms): 1 to 2 s each on one shared H100.", "rev-vdW-DF2 relaxation of a slab in our DFT code, 10 runs (168 to 195 atoms): 200 to 2,208 s each on 16 vCPUs (AMD EPYC, Intel Xeon).", "a run of our DFT code that needed more memory, 5 runs (168 to 195 atoms): 259 to 475 s each on 16 vCPUs (AMD EPYC, Intel Xeon).", "rev-vdW-DF2 single point on a slab in our DFT code, with a search for lower electronic states, 5 runs (168 to 195 atoms): 722 to 2,904 s each on 32 vCPUs (AMD EPYC, Intel Xeon).", "a search for a fragment's poses with the learned potential PET-MAD (177 atoms): 3,212 s on 16 vCPUs (AMD EPYC).", "a search for a fragment's poses among spectators with the learned potential PET-MAD (195 atoms): 2,280 s on 16 vCPUs (Intel Xeon).", "r²SCAN+rVV10 single point on a slab in our DFT code, with a search for lower electronic states, 3 runs (168 to 195 atoms): 895 to 1,087 s each on 16 vCPUs (AMD EPYC, Intel Xeon).", "optB88-vdW single point on a slab in our DFT code, with a search for lower electronic states, 3 runs (168 to 195 atoms): 353 to 475 s each on 16 vCPUs (AMD EPYC, Intel Xeon).", "RPBE single point on a slab in our DFT code, with a search for lower electronic states, 3 runs (168 to 195 atoms): 226 to 303 s each on 16 vCPUs (AMD EPYC).", "rev-vdW-DF2 single point on a slab in our DFT code, with a search for lower electronic states, 2 runs (168 atoms): 134 to 229 s each on 16 vCPUs (AMD EPYC, Intel Xeon).", "a run of our DFT code that needed more memory (195 atoms): 1,334 s on 32 vCPUs (AMD EPYC).", "rev-vdW-DF2 single point on a slab in our DFT code, with a search for lower electronic states (195 atoms): 666 s on 60 vCPUs (AMD EPYC).", "rev-vdW-DF2 force constants of an adsorbate by finite differences in our DFT code, 5 runs (195 atoms): 2,223 to 4,797 s each on 16 vCPUs (AMD EPYC, Intel Xeon).", "rev-vdW-DF2 relaxation with a molecule's height held in our DFT code, with the learned potential PET-MAD choosing the steps, 2 runs (195 atoms): 1,758 to 3,381 s each on 16 vCPUs (AMD EPYC, Intel Xeon).", "r²SCAN+rVV10 single point on a slab in our DFT code, with a search for lower electronic states (195 atoms): 1,396 s on 32 vCPUs (AMD EPYC).", "optB88-vdW single point on a slab in our DFT code, with a search for lower electronic states (195 atoms): 1,227 s on 32 vCPUs (AMD EPYC).", "RPBE single point on a slab in our DFT code, with a search for lower electronic states (195 atoms): 989 s on 32 vCPUs (AMD EPYC)."]}